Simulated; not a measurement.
{"material": "amorphous SiO₂/largely crystalline HfO₂ with an oxide layer of Te", "family": "dipole layers between amorphous silica and largely crystalline hafnia", "design": {"dopant": "Te", "codopant": null, "share": 50}, "added_cations_1e14_per_cm2": {"Te": 7.26}, "method": "Learned potentials made this structure. NEP89 quenched the two films, and PET-MAD relaxed them, and then, with every mass set to 25 u, melted the middle of the stack at 5000 K, held it at 3200 K for 4.5 ps, cooled it to 1400 K in 9 ps and then to 100 K, and relaxed it. r²SCAN at 500 eV (PAW, Γ point, dipole correction) then relaxed it for up to 12 steps, towards 0.12 eV/Å. Atoms tagged 0 stayed where the potentials put them, and those tagged 2 moved as one body. The undoped stacks' and crystalline oxides' values were calculated beforehand in the DFT code, with the same PAW files. A threshold shift is the vacuum step of a blank, which is the same stack with a layer of HfO₂, less this stack's.", "check_against_measurements": "This method missed its check: for six elements, differences between mean shifts were 0.32 V off, where 0.25 was allowed and predicting no change gives 0.44. That supports a large change's direction, and not its size. The other quantities are unchecked. No measured shift was compared for Te.", "limits": "There is no silicon channel, gate metal or fixed charge, and the layer was put at the interface by hand. The potentials have no explicit long-range electrostatics. PET-MAD's energies favour large dipoles more than r²SCAN's do, so it probably exaggerates differences between layers. The slab's free faces can set its gap. The melt's height is fixed by an assumed volume for each oxide, which the added thickness mostly repeats.", "note": "This is one small glass. Its step scatters from glass to glass by 0.6 to 1.2 V, depending on the layer, so only the mean of many is a prediction. A state's shares are as the DFT code divides it among the atoms, and another division would give other shares.", "zero_of_the_shifts": "The blank only adds HfO₂ to HfO₂, which should shift nothing, yet its vacuum step lies 0.26 ± 0.05 V from that of the stack with no layer, for an unknown cause. So the zero of these shifts is unsure by about that much, and those from the blank were mostly more negative than the measured ones.", "threshold_shift_of_all_cells_V": {"mean": -0.907, "standard_error": 0.072, "cells": 128, "mean_from_the_stack_with_no_layer": -0.642}, "r2SCAN": {"vacuum_step_hafnia_less_silica_eV": -0.88, "slab_gap_eV": 3.576, "highest_filled_state_shares": {"O": 0.87, "Si": 0.0, "Hf": 0.04, "Te": 0.09}, "lowest_empty_state_shares": {"O": 0.44, "Si": 0.03, "Hf": 0.05, "Te": 0.49}, "threshold_shift_V": -0.548, "largest_force_left_eV_per_angstrom": 0.119, "dopants": {"Te": {"effective_coordination_number": 3.36, "oxygen_bond_angstrom": 1.933, "share_of_its_oxygens_on_Si": 0.15, "share_of_its_oxygens_on_Hf": 0.73}}, "Si_O_Si_bridges": 45, "oxygens_on_one_Si": 6, "O_O_bonds": 0}, "structure_from_the_learned_potentials": {"cell_angstrom": [10.5, 10.5, 30.0], "elements": "O Si Si Si O O O Si O O O Si Si O Si O Si Si Si O Si O O Si O O O Si Si O O O O O Si O O Si O O Si O O O O Si O O Si O O O O Si O Si O O O Si Si O O Si O O O O O O O O O O O O O O O Hf O O O Hf O O O Hf O O Hf O Hf O O O O Hf O O O Hf O O Hf O O Hf Hf Hf O O O Hf O Hf O O O O O Hf Hf Hf Hf O O O Hf Hf O O Hf O O O Hf Hf Hf O Hf O O O Te O Te Te O O O O Te O Te O O O Te O O O O O Te O O Te", "tags": "001111000001101110010001101001100011101001111100110101001111100011011110122121111112121212212111211222211221211221212212121221111222122211212221111111111111111111111111", "positions_angstrom": [[3.377, 3.662, 5.854], [4.443, 4.417, 6.838], [7.261, 6.7, 8.971], [4.653, 8.732, 14.831], [8.036, 7.174, 12.09], [9.829, 2.288, 12.181], [4.053, 10.207, 8.303], [3.452, 9.07, 7.3], [10.32, 10.194, 5.668], [0.429, 7.787, 6.951], [9.6, 4.135, 7.166], [3.963, 8.566, 11.872], [4.732, 10.452, 9.751], [0.727, 4.237, 5.211], [4.702, 5.455, 12.127], [3.645, 0.828, 10.562], [0.993, 8.056, 11.277], [1.226, 7.245, 8.3], [0.24, 4.218, 8.284], [3.317, 5.073, 12.925], [5.361, 7.169, 6.783], [0.87, 9.965, 8.123], [9.397, 2.346, 5.177], [8.535, 8.42, 11.148], [0.876, 1.074, 10.009], [4.699, 8.564, 6.396], [8.202, 0.087, 16.182], [9.644, 3.925, 5.579], [10.428, 0.563, 8.798], [2.382, 8.866, 11.517], [8.984, 0.08, 9.326], [4.219, 6.012, 6.716], [7.773, 5.666, 7.81], [6.551, 6.678, 5.791], [2.231, 1.555, 10.761], [4.779, 4.37, 10.898], [10.069, 3.691, 9.698], [0.819, 9.331, 6.623], [4.948, 9.838, 15.982], [2.749, 7.837, 8.138], [1.814, 3.294, 6.057], [8.283, 7.823, 9.602], [1.941, 1.516, 12.383], [4.231, 9.221, 13.334], [6.207, 5.359, 12.758], [2.001, 5.346, 11.95], [6.019, 4.172, 6.446], [0.948, 5.666, 8.396], [7.715, 0.557, 10.235], [6.221, 0.582, 9.574], [9.992, 1.498, 7.545], [10.067, 8.743, 11.639], [1.41, 1.772, 5.647], [3.542, 4.208, 9.865], [2.364, 9.515, 6.172], [7.235, 5.285, 6.301], [4.422, 7.02, 11.83], [2.533, 3.014, 10.201], [0.739, 7.763, 9.726], [9.159, 3.213, 10.992], [7.443, 5.705, 11.73], [4.112, 3.984, 8.363], [5.928, 7.349, 8.311], [10.37, 1.303, 5.963], [6.85, 5.784, 10.229], [9.402, 5.48, 16.196], [1.483, 3.366, 7.655], [7.723, 9.831, 11.334], [4.888, 9.151, 10.686], [8.538, 4.519, 11.734], [2.588, 5.452, 10.404], [8.346, 4.826, 5.184], [6.424, 1.808, 18.516], [3.38, 5.315, 23.005], [10.379, 0.064, 23.002], [3.227, 7.609, 18.525], [6.878, 7.842, 22.815], [8.369, 6.11, 18.526], [5.29, 3.857, 21.009], [3.346, 7.414, 20.604], [9.344, 2.643, 16.516], [2.056, 9.133, 20.749], [10.106, 7.699, 19.874], [10.38, 3.841, 24.391], [7.185, 7.756, 19.962], [8.628, 2.547, 24.762], [3.351, 5.24, 19.64], [1.629, 1.177, 23.285], [1.283, 3.907, 20.924], [5.128, 7.799, 24.77], [3.38, 3.839, 24.388], [4.622, 9.067, 20.693], [5.131, 1.176, 23.285], [10.438, 0.378, 19.725], [0.746, 7.864, 16.592], [6.979, 8.213, 17.047], [3.378, 2.588, 22.802], [0.123, 4.164, 17.363], [8.532, 1.828, 21.153], [1.633, 4.987, 24.822], [3.379, 0.061, 22.999], [8.629, 6.433, 23.302], [1.628, 2.547, 24.756], [0.799, 5.625, 18.488], [0.027, 5.525, 20.277], [8.63, 10.244, 24.819], [10.38, 5.317, 23.009], [6.656, 9.485, 20.894], [10.378, 9.096, 24.398], [3.361, 0.167, 20.47], [1.613, 6.511, 21.23], [5.129, 2.546, 24.757], [10.372, 2.592, 22.804], [2.479, 8.776, 16.996], [5.13, 4.986, 24.82], [10.476, 9.326, 20.954], [10.37, 7.844, 22.816], [8.626, 7.8, 24.777], [0.945, 4.191, 12.247], [6.878, 2.59, 22.802], [5.114, 6.519, 21.208], [8.629, 1.18, 23.288], [6.776, 5.72, 20.199], [5.131, 6.428, 23.298], [6.881, 3.839, 24.39], [7.189, 3.962, 19.318], [5.31, 0.972, 21.14], [8.796, 7.677, 14.949], [6.479, 0.082, 17.102], [3.379, 9.095, 24.394], [6.881, 5.315, 23.007], [1.63, 10.242, 24.816], [10.447, 2.215, 20.57], [5.128, 10.242, 24.817], [1.626, 7.8, 24.769], [8.631, 4.988, 24.823], [3.273, 3.537, 20.816], [6.683, 2.473, 20.56], [6.879, 9.094, 24.396], [9.905, 3.611, 19.27], [1.629, 6.43, 23.299], [6.88, 0.062, 23.002], [3.377, 7.84, 22.814], [6.87, 10.04, 19.018], [7.261, 6.922, 15.671], [1.46, 2.539, 17.489], [3.908, 5.649, 17.866], [8.547, 7.968, 18.593], [10.28, 0.987, 14.407], [2.072, 0.149, 16.299], [3.182, 10.323, 18.456], [4.648, 3.766, 17.492], [6.517, 3.298, 17.285], [8.569, 9.595, 21.379], [9.93, 0.862, 16.275], [5.639, 6.091, 18.389], [8.007, 2.132, 10.566], [1.195, 6.727, 12.192], [3.044, 1.51, 17.37], [1.348, 5.014, 15.853], [3.402, 2.112, 19.441], [5.965, 7.803, 14.539], [1.784, 1.298, 21.266], [6.059, 1.862, 16.105], [0.724, 2.566, 13.424], [8.613, 5.756, 21.182], [3.404, 7.906, 15.493], [0.227, 6.504, 15.284]]}, "structure_after_r2SCAN": {"cell_angstrom": [10.5, 10.5, 30.0], "elements": "O Si Si Si O O O Si O O O Si Si O Si O Si Si Si O Si O O Si O O O Si Si O O O O O Si O O Si O O Si O O O O Si O O Si O O O O Si O Si O O O Si Si O O Si O O O O O O O O O O O O O O O Hf O O O Hf O O O Hf O O Hf O Hf O O O O Hf O O O Hf O O Hf O O Hf Hf Hf O O O Hf O Hf O O O O O Hf Hf Hf Hf O O O Hf Hf O O Hf O O O Hf Hf Hf O Hf O O O Te O Te Te O O O O Te O Te O O O Te O O O O O Te O O Te", "tags": "001111000001101110010001101001100011101001111100110101001111100011011110122121111112121212212111211222211221211221212212121221111222122211212221111111111111111111111111", "positions_angstrom": [[3.377, 3.662, 5.854], [4.443, 4.417, 6.838], [7.251, 6.688, 8.978], [4.768, 8.722, 14.682], [8.027, 7.13, 12.1], [9.798, 2.241, 12.154], [4.053, 10.207, 8.303], [3.452, 9.07, 7.3], [10.32, 10.194, 5.668], [0.429, 7.787, 6.951], [9.6, 4.135, 7.166], [3.969, 8.507, 11.81], [4.734, 10.4, 9.753], [0.727, 4.237, 5.211], [4.69, 5.398, 12.127], [3.645, 0.725, 10.614], [0.985, 8.001, 11.273], [1.226, 7.245, 8.3], [0.24, 4.218, 8.284], [3.306, 5.002, 12.908], [5.361, 7.169, 6.783], [0.87, 9.965, 8.123], [9.397, 2.346, 5.177], [8.533, 8.383, 11.168], [0.876, 1.056, 10.013], [4.699, 8.564, 6.396], [8.361, -0.091, 16.052], [9.644, 3.925, 5.579], [10.428, 0.563, 8.798], [2.378, 8.798, 11.508], [8.99, 0.057, 9.319], [4.219, 6.012, 6.716], [7.773, 5.666, 7.81], [6.551, 6.678, 5.791], [2.244, 1.493, 10.774], [4.785, 4.318, 10.895], [10.069, 3.676, 9.689], [0.819, 9.331, 6.623], [5.025, 9.843, 15.818], [2.749, 7.837, 8.138], [1.814, 3.294, 6.057], [8.278, 7.798, 9.618], [1.935, 1.468, 12.384], [4.313, 9.242, 13.21], [6.197, 5.306, 12.756], [1.988, 5.262, 11.935], [6.019, 4.172, 6.446], [0.948, 5.666, 8.396], [7.72, 0.527, 10.232], [6.218, 0.535, 9.589], [9.992, 1.498, 7.545], [10.066, 8.689, 11.659], [1.41, 1.772, 5.647], [3.55, 4.154, 9.865], [2.364, 9.515, 6.172], [7.235, 5.285, 6.301], [4.408, 6.959, 11.827], [2.587, 2.923, 10.174], [0.719, 7.765, 9.714], [9.15, 3.186, 10.974], [7.425, 5.667, 11.727], [4.112, 3.984, 8.363], [5.928, 7.349, 8.311], [10.37, 1.303, 5.963], [6.831, 5.766, 10.227], [9.52, 5.183, 15.866], [1.483, 3.366, 7.655], [7.737, 9.808, 11.339], [4.876, 9.034, 10.582], [8.528, 4.488, 11.716], [2.57, 5.37, 10.389], [8.346, 4.826, 5.184], [6.311, 1.743, 18.236], [3.429, 5.152, 22.738], [10.428, -0.098, 22.735], [3.335, 7.496, 18.255], [6.928, 7.68, 22.548], [8.39, 6.065, 18.134], [5.403, 3.752, 20.718], [3.412, 7.29, 20.329], [9.491, 2.443, 16.349], [2.12, 8.964, 20.492], [10.14, 7.563, 19.646], [10.429, 3.678, 24.124], [7.241, 7.635, 19.711], [8.677, 2.385, 24.495], [3.415, 5.085, 19.287], [1.678, 1.015, 23.018], [1.36, 3.724, 20.68], [5.178, 7.637, 24.503], [3.429, 3.677, 24.121], [4.684, 8.937, 20.431], [5.18, 1.014, 23.018], [10.446, 0.225, 19.423], [0.825, 7.764, 16.393], [6.92, 8.228, 16.922], [3.427, 2.426, 22.534], [0.246, 4.027, 17.114], [8.584, 1.673, 20.876], [1.682, 4.825, 24.555], [3.428, -0.101, 22.732], [8.678, 6.27, 23.035], [1.678, 2.384, 24.488], [0.823, 5.519, 18.255], [0.101, 5.359, 20.044], [8.679, 10.081, 24.552], [10.429, 5.154, 22.742], [6.724, 9.354, 20.677], [10.428, 8.934, 24.13], [3.411, 0.039, 20.258], [1.699, 6.331, 20.96], [5.179, 2.384, 24.49], [10.421, 2.43, 22.537], [2.547, 8.674, 16.776], [5.179, 4.824, 24.553], [10.545, 9.216, 20.702], [10.42, 7.681, 22.549], [8.676, 7.638, 24.51], [0.939, 4.105, 12.23], [6.927, 2.428, 22.535], [5.153, 6.364, 20.934], [8.678, 1.018, 23.02], [6.809, 5.566, 19.909], [5.181, 6.266, 23.031], [6.93, 3.677, 24.123], [7.314, 3.812, 19.055], [5.354, 0.84, 20.896], [8.868, 7.592, 15.043], [6.609, -0.002, 16.922], [3.429, 8.933, 24.127], [6.931, 5.153, 22.74], [1.68, 10.08, 24.549], [10.493, 2.054, 20.299], [5.178, 10.08, 24.55], [1.676, 7.638, 24.502], [8.68, 4.826, 24.556], [3.365, 3.481, 20.564], [6.746, 2.32, 20.268], [6.929, 8.932, 24.129], [9.998, 3.471, 19.012], [1.679, 6.267, 23.032], [6.93, -0.1, 22.735], [3.426, 7.678, 22.546], [7.02, 10.05, 18.874], [7.257, 6.898, 15.612], [1.609, 2.423, 17.216], [3.975, 5.544, 17.534], [8.622, 7.888, 18.392], [10.38, 0.786, 14.258], [2.225, 0.058, 16.022], [3.159, 10.219, 18.249], [4.709, 3.688, 17.083], [6.578, 3.205, 16.99], [8.644, 9.426, 21.176], [10.067, 0.672, 16.138], [5.702, 5.934, 18.098], [8.0, 2.111, 10.52], [1.182, 6.648, 12.143], [3.167, 1.373, 17.135], [1.52, 4.994, 15.701], [3.458, 2.004, 19.255], [6.107, 7.835, 14.376], [1.761, 1.056, 21.007], [6.327, 1.755, 15.804], [0.684, 2.467, 13.407], [8.661, 5.604, 20.882], [3.558, 7.826, 15.32], [0.294, 6.378, 15.112]]}, "run_times": ["melt and quench of 2 cells with the learned potential PET-MAD, 64 runs (168 atoms): 2,813 to 6,024 s each on 4 vCPUs (AMD EPYC, Intel Xeon).", "r²SCAN relaxation, 128 runs (168 atoms): 122 to 810 s each on 16 vCPUs (AMD EPYC, Intel Xeon).", "HSE06 single point, 4 runs (168 atoms): 427 to 714 s each on 16 vCPUs (AMD EPYC, Intel Xeon)."]}